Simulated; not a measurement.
{"formula": "GeO2", "space_group": "P4_12_12", "property": "point defect", "of": {"defect": "Gd on Ge's site"}, "method": {"name": "r²SCAN supercell at one k-point, searched from several starting structures in PBEsol, corrected for its size, and set against HSE06's band edges, with the 4f electrons of Gd held in the core, as many as Gd³⁺ has", "program": "VASP 6.6.1, with our DFT code for the band edges and the permittivity, and pydefect 0.10.1 for the correction", "known_error": "This sort of defect wasn't checked systematically, but donors' levels deeper than 0.1 eV were 0.4 eV from measured ones on average, and anion vacancies' 0.6 eV; any level at which the 4f shell of Gd gains or loses an electron is missing, and so is any charge that needs one; formation energies were 0.5 eV off for Schottky and Frenkel pairs, nearly all in halides, and a like calculation of neutral oxygen vacancies was 0.8 eV off."}, "notes": ["Charges from +3 to −1 were calculated, in a supercell of 48 atoms whose images lie 10.0 Å apart. There, at one mean-value k-point, away from Γ, VASP relaxed 21 defect structures with PBEsol, and then, with r²SCAN, the best at each charge that the defect held. A relaxation stops, often at its first step in the second functional, once it is predicted to gain under 4 meV more in the first or 8 meV in the second, and that gain is counted. One that runs out of steps may have up to 50 meV left. The size correction (after Kumagai and Oba) uses a static permittivity of 4.7 to 5.7 by axis.", "The remaining notes are on the crystal's structure and ground state.", "The gap in r²SCAN is typically 20 to 30% too narrow, by our tests."], "caution": "Some of these results are doubtful; see the notes after them.", "values": {"stable_charges": null, "transition_levels": null}, "structure": {"cell": {"a": 4.98, "c": 7.11}, "sites": [["Ge", "4a", 0.1742, 0.1742, 0], ["O", "8b", 0.1671, 0.7742, 0.4573]], "relaxed_in": "r²SCAN", "starting_structure": "a calculated one from the Materials Project"}, "ground_state": {"method": "r²SCAN", "program": "our DFT code", "energy_above_hull_meV_per_atom": 72, "magnetic_order": "none"}, "notes_on_the_results": {"notes": ["The band edges are HSE06's, by our DFT code, 5.4 eV apart. Aligned by the mean electrostatic potential, HSE06's valence-band top lies 0.86 eV below r²SCAN's, and its conduction-band bottom 0.37 eV above r²SCAN's, whose gap is 4.21 eV with the supercell's settings. Unless it is said below, a deep level stays put while those edges move, so its depth changes by that edge's shift.", "The defect's levels aren't settled, since at a charge of +3 and −1 the whole cell rearranged. Started from the same rearrangement, the perfect supercell gains nothing that matters in PBEsol, so the rearrangement is the defect's own, and reaches too far for this cell.", "The study goes on without counting those runs of the defect, so none of the numbers below is settled. That leaves no calculated state at a charge of +3 and −1, though one there may be stable. It may lie far lower, so any formation energy below may be far too high, and any charge beyond those that were calculated is a guess. As the Fermi level rises through the gap, the defect's charge goes from +2 to +1, then 0. (+2/+1) lies 1.02 eV above the valence-band top and 4.43 eV below the conduction-band bottom. (+1/0) lies 1.48 eV above the valence-band top and 3.97 eV below the conduction-band bottom.", "At a charge of 0, with one unpaired electron and 63% of the atoms' spin on one O, it has 4 O at 2.11 to 2.24 Å, where Ge had 4 O at 1.75 Å, and lies 0.8 Å off the site, and one O atom has moved 1.1 Å away from the defect's site. At a charge of +1, it has 6 O at 2.09 to 2.53 Å, where Ge had 4 O at 1.75 Å, and lies 1.5 Å off the site, and one O atom has moved 1.7 Å off its site, and two O have formed a bond of 1.49 Å. At a charge of +2, with one unpaired electron and 71% of the atoms' spin on one O, it has 6 O at 2.13 to 2.51 Å, where Ge had 4 O at 1.75 Å (of which 1 O is now 3.17 Å away), and lies 2.4 Å off the site, and one O atom has moved 1.9 Å off its site, and two O have formed a bond of 1.46 Å.", "Formation energy, not settled: 4.01 eV with the Fermi level in mid-gap (1.51 eV at the valence-band top and 4.01 eV at the conduction-band bottom), under the conditions of growth that favour the defect most, with chemical potentials, counted from the elements at 0 K, of −8.42 eV for Gd and −3.04 eV for Ge, in equilibrium with O₂ gas at 1000 K and 1 bar and solid Gd₂Ge₂O₇ from OQMD.", "At a charge of +3, +2, +1 and −1 at least one starting structure didn't settle, or rearranged the whole cell, and is left out. The 4f electrons of Gd are held in the core, so any band edge, level or trapping that they would bring is left out.", "These further numbers aren't settled. States at a charge of +3 and −1 aren't counted, since the whole cell rearranged. If they are counted, then by r²SCAN's own states, at +3, +2, +1, 0 and −1, (0/−1) lies 1.78 eV above the valence-band top, and the uncounted state at a charge of +3 misses being stable by 0.55 eV. The formation energy in mid-gap is then 3.07 eV, under the conditions of growth that favour the defect most.", "At a charge of +2 it has moved so far that it is really an interstitial beside a vacancy. This Gd has no valence electron left to give once the defect's charge is −1, so at +1 the further holes are on the host's atoms. Only the nearest neighbours are listed, so longer bonds may be left out.", "The remaining notes are on the crystal's structure and ground state.", "The crystal lies 72 meV per atom above another structure of this formula, one from the Materials Project in space group P4_2/mnm."]}, "run_times": {"this_property": ["Our DFT code, r²SCAN single point (12 atoms, 64 k-points): 4 s on 4 vCPUs (AMD EPYC 9R45).", "Our DFT code, HSE06 single point (12 atoms, 32 k-points): 11 s on 16 vCPUs (AMD EPYC).", "Our DFT code, r²SCAN single point with band energies (12 atoms, 108 k-points, bands at 4 k-points): 6 s on 4 vCPUs (Intel Xeon 6975P-C).", "Our DFT code, r²SCAN DFPT Γ-point phonons, permittivity and Born charges with their ground state (12 atoms, 64 k-points, further k-points of its own for the field's response): 24 s on 16 vCPUs (AMD EPYC).", "pydefect, finite-size charge corrections, 24 runs: 2 to 4 s each on 4 vCPUs, summing to 54 s.", "Its runs, timed or not, include those on the perfect crystal, and any on an element, but not those behind its hull of competing phases."]}}